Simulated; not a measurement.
{"material": "amorphous Ta₀.₆Al₀.₄O₂.₁ on InGaAs₂", "family": "amorphous insulators on silicon, germanium and other cubic channels", "design": {"channel": "InGaAs2", "host": "Ta", "guest": "Al", "share": 0.4, "nitrogen": 0}, "what": "one cell of amorphous Ta₀.₆Al₀.₄O₂.₁", "formula": "Al14Ta20O71", "method": "Quenched from the melt with the learned potential PET-MAD, which also gave the vibrations, and relaxed with its cell in r²SCAN (our DFT code). The gap with vibrations is from one snapshot, so its difference from the gap at rest is noisy. A gap is at Γ. It passes over one filled level for every 20 anions, and up to as many empty ones that are spread over fewer than ten atoms. The optical permittivity is from r²SCAN in VASP.", "check_against_measurements": {"summary": "This method failed its check, against internal photoemission from one group on 12 channels and photoemission from seven groups on silicon. Between channels, a change in the insulator's conduction edge over the channel's valence edge was 0.68 eV off (root mean square), where 0.5 was allowed and predicting no change gives 0.70. A change of insulator was 0.69 eV off for electrons, against 0.64, and 0.87 for holes, against 0.92. Without silica, both were about twice as far off as predicting no change. Against internal photoemission, the conduction edges of insulators other than silica lay 0.5 eV too low on silicon, on average, and 0.5 eV too high on germanium. Barriers for holes were 0.7 eV too high on average, and Al₂O₃'s and HfO₂'s on silicon 0.9 to 2.3 eV too high. Nine of the alloy channels weren't compared, SiGe among them. The channel's gap, which the barrier for electrons subtracts, is unchecked, as are the density, the permittivity and the bonds.", "properties": {}}, "caveats": ["By our own rule, a cell is partly crystallised if its cations' strongest Bragg peak is over half a perfect crystal's. Glassy ones have 0.15 to 0.4 of it, and some lie between.", "The hybrid's gaps of these glasses can miss those of real films by about 2 eV either way. Silica's is 9.9 eV against a measured 8.9 (Afanas'ev and Stesmans, 2000)."], "quench_ps": 13.8, "partly_crystallised": false, "density_g_cm3": 5.798, "optical_permittivity_zz": 3.422, "gap_ev": {"r2scan": 4.271, "hse06": 5.372, "dielectric_dependent_pbe0": 6.547, "dielectric_dependent_pbe0_with_vibrations": 6.363}, "cations": {"Al": {"anions_around": 4.5, "median_bond_angstrom": 1.815}, "Ta": {"anions_around": 5.55, "median_bond_angstrom": 1.964}}, "largest_force_left_ev_angstrom": 0.02, "structure_from_learned_potential": {"lattice_angstrom": [[11.387, 0.0, 0.0], [0.0, 11.387, 0.0], [0.0, 0.0, 11.387]], "sites_fractional": [["O", 0.9355, 0.2723, 0.7239], ["O", 0.8835, 0.9476, 0.3757], ["O", 0.4539, 0.5945, 0.1317], ["O", 0.2002, 0.5174, 0.7724], ["O", 0.884, 0.732, 0.8909], ["O", 0.1449, 0.8428, 0.9096], ["Al", 0.4871, 0.7491, 0.4295], ["Ta", 0.7542, 0.4314, 0.1307], ["Ta", 0.3035, 0.8391, 0.8171], ["Al", 0.2076, 0.219, 0.0568], ["Al", 0.3965, 0.5793, 0.2759], ["Al", 0.758, 0.4442, 0.4488], ["Ta", 0.8189, 0.9571, 0.5297], ["O", 0.7684, 0.3685, 0.9751], ["O", 0.852, 0.0964, 0.2061], ["O", 0.7555, 0.5872, 0.0547], ["Ta", 0.0808, 0.4794, 0.4357], ["O", 0.5383, 0.0555, 0.0566], ["O", 0.8876, 0.3398, 0.1698], ["Ta", 0.964, 0.2105, 0.2361], ["O", 0.9214, 0.4218, 0.4552], ["O", 0.3554, 0.6952, 0.8926], ["O", 0.3116, 0.9884, 0.28], ["Al", 0.3496, 0.1284, 0.2965], ["O", 0.093, 0.3333, 0.545], ["O", 0.731, 0.8444, 0.0389], ["O", 0.5898, 0.357, 0.7416], ["O", 0.0139, 0.6001, 0.314], ["O", 0.6245, 0.3479, 0.1759], ["O", 0.4242, 0.9132, 0.9405], ["Ta", 0.7252, 0.6924, 0.9304], ["Ta", 0.5624, 0.8918, 0.062], ["O", 0.2004, 0.3742, 0.0952], ["Ta", 0.8941, 0.3661, 0.8665], ["O", 0.5995, 0.5409, 0.8966], ["O", 0.6555, 0.9493, 0.2254], ["O", 0.3661, 0.4569, 0.9346], ["O", 0.8111, 0.4664, 0.7694], ["Al", 0.661, 0.4985, 0.7573], ["O", 0.4143, 0.3429, 0.5505], ["O", 0.4166, 0.4101, 0.2859], ["O", 0.4617, 0.833, 0.1712], ["O", 0.5225, 0.1018, 0.6183], ["Ta", 0.8976, 0.1017, 0.8029], ["O", 0.5089, 0.5952, 0.3907], ["O", 0.3736, 0.581, 0.5908], ["O", 0.245, 0.4335, 0.4336], ["Al", 0.577, 0.0153, 0.3439], ["O", 0.7078, 0.6702, 0.7577], ["O", 0.6784, 0.0157, 0.4609], ["Al", 0.3263, 0.8454, 0.2477], ["O", 0.7882, 0.6011, 0.4792], ["O", 0.0866, 0.1655, 0.1407], ["Ta", 0.9304, 0.2652, 0.5493], ["O", 0.273, 0.1078, 0.9703], ["O", 0.5644, 0.7439, 0.9619], ["O", 0.0161, 0.453, 0.926], ["O", 0.8235, 0.7614, 0.2652], ["O", 0.3184, 0.2194, 0.175], ["O", 0.9936, 0.7011, 0.0822], ["Al", 0.2323, 0.6103, 0.6509], ["O", 0.2362, 0.7573, 0.6953], ["O", 0.1846, 0.5909, 0.0257], ["O", 0.6219, 0.5335, 0.6095], ["O", 0.9164, 0.2004, 0.9292], ["O", 0.4668, 0.1664, 0.8513], ["Ta", 0.489, 0.4834, 0.5235], ["Ta", 0.1932, 0.4577, 0.9235], ["Ta", 0.4556, 0.591, 0.9697], ["Ta", 0.9908, 0.8336, 0.968], ["O", 0.1788, 0.284, 0.8996], ["O", 0.2577, 0.2194, 0.6608], ["Al", 0.5417, 0.3147, 0.3018], ["Ta", 0.2503, 0.3595, 0.2605], ["O", 0.7791, 0.5054, 0.2855], ["Al", 0.8552, 0.6319, 0.3379], ["O", 0.91, 0.9563, 0.8745], ["Al", 0.2612, 0.2996, 0.527], ["O", 0.6976, 0.9397, 0.6696], ["O", 0.0671, 0.0916, 0.7715], ["O", 0.5073, 0.1561, 0.3198], ["Al", 0.7261, 0.6892, 0.5972], ["O", 0.2408, 0.5424, 0.2478], ["O", 0.5984, 0.7647, 0.5389], ["Ta", 0.5804, 0.1976, 0.7418], ["O", 0.9544, 0.9187, 0.1073], ["O", 0.3584, 0.7285, 0.3441], ["O", 0.0851, 0.3558, 0.2982], ["O", 0.2711, 0.2237, 0.3885], ["O", 0.285, 0.9997, 0.7713], ["O", 0.4495, 0.8651, 0.7052], ["Ta", 0.2147, 0.1465, 0.7962], ["O", 0.8391, 0.8022, 0.5711], ["O", 0.9562, 0.1846, 0.4035], ["O", 0.4876, 0.9123, 0.4292], ["Ta", 0.1211, 0.6471, 0.1684], ["Ta", 0.5515, 0.9326, 0.6012], ["Al", 0.42, 0.0669, 0.9592], ["O", 0.1969, 0.7852, 0.1862], ["O", 0.7754, 0.312, 0.5468], ["O", 0.6113, 0.3899, 0.4177], ["O", 0.1165, 0.5888, 0.5496], ["O", 0.8956, 0.0836, 0.6128], ["O", 0.7271, 0.1432, 0.7909], ["Ta", 0.8274, 0.9194, 0.217]]}, "structure_after_r2scan": {"lattice_angstrom": [[11.464, -0.299, 0.189], [-0.299, 11.447, 0.123], [0.189, 0.123, 11.215]], "sites_fractional": [["O", 0.9336, 0.2714, 0.7168], ["O", 0.8755, 0.9507, 0.3672], ["O", 0.4398, 0.5962, 0.1302], ["O", 0.2163, 0.514, 0.7586], ["O", 0.8843, 0.7344, 0.8946], ["O", 0.1461, 0.8482, 0.9126], ["Al", 0.4634, 0.7356, 0.4591], ["Ta", 0.7579, 0.4292, 0.1301], ["Ta", 0.3029, 0.8391, 0.8196], ["Al", 0.2143, 0.2176, 0.0544], ["Al", 0.3889, 0.5823, 0.2807], ["Al", 0.763, 0.4404, 0.4481], ["Ta", 0.817, 0.9588, 0.5267], ["O", 0.7698, 0.3694, 0.9737], ["O", 0.8459, 0.095, 0.1927], ["O", 0.7537, 0.5874, 0.0598], ["Ta", 0.0909, 0.4853, 0.4247], ["O", 0.5343, 0.0555, 0.0638], ["O", 0.8923, 0.3431, 0.1641], ["Ta", 0.9587, 0.2089, 0.2248], ["O", 0.9287, 0.4282, 0.462], ["O", 0.3544, 0.6961, 0.8921], ["O", 0.3094, 0.9821, 0.2948], ["Al", 0.345, 0.1243, 0.3058], ["O", 0.0928, 0.3358, 0.5395], ["O", 0.7297, 0.8466, 0.0471], ["O", 0.6019, 0.355, 0.7406], ["O", 0.0131, 0.6025, 0.3101], ["O", 0.6282, 0.342, 0.1833], ["O", 0.4238, 0.9132, 0.9438], ["Ta", 0.7246, 0.6937, 0.9333], ["Ta", 0.5599, 0.8943, 0.0654], ["O", 0.2174, 0.3714, 0.0907], ["Ta", 0.8948, 0.365, 0.8579], ["O", 0.6016, 0.5423, 0.903], ["O", 0.648, 0.9477, 0.2287], ["O", 0.3712, 0.4597, 0.9232], ["O", 0.8155, 0.4664, 0.762], ["Al", 0.6666, 0.499, 0.7632], ["O", 0.3988, 0.3682, 0.5727], ["O", 0.418, 0.4108, 0.2843], ["O", 0.4559, 0.83, 0.1747], ["O", 0.5278, 0.0993, 0.6201], ["Ta", 0.8956, 0.0995, 0.8028], ["O", 0.5089, 0.5998, 0.3833], ["O", 0.3869, 0.6217, 0.5713], ["O", 0.2521, 0.4347, 0.4306], ["Al", 0.5699, 0.0127, 0.3484], ["O", 0.7166, 0.6695, 0.7596], ["O", 0.6759, 0.0141, 0.4599], ["Al", 0.324, 0.8412, 0.2591], ["O", 0.7853, 0.5973, 0.4812], ["O", 0.0845, 0.1663, 0.1335], ["Ta", 0.93, 0.2658, 0.541], ["O", 0.2751, 0.1047, 0.9724], ["O", 0.566, 0.7481, 0.9601], ["O", 0.0238, 0.4455, 0.9117], ["O", 0.8193, 0.7583, 0.2647], ["O", 0.3149, 0.2117, 0.1796], ["O", 0.997, 0.7016, 0.0816], ["Al", 0.2418, 0.6194, 0.6412], ["O", 0.2325, 0.7588, 0.6982], ["O", 0.1813, 0.5819, 0.0193], ["O", 0.6126, 0.5435, 0.6215], ["O", 0.9107, 0.2016, 0.9272], ["O", 0.4738, 0.1653, 0.8552], ["Ta", 0.4935, 0.4927, 0.5231], ["Ta", 0.2005, 0.4534, 0.9137], ["Ta", 0.4542, 0.5966, 0.9675], ["Ta", 0.9912, 0.8367, 0.9704], ["O", 0.1868, 0.2801, 0.8971], ["O", 0.2533, 0.2133, 0.6559], ["Al", 0.5363, 0.3158, 0.3088], ["Ta", 0.2529, 0.3535, 0.2597], ["O", 0.7866, 0.4975, 0.2889], ["Al", 0.8564, 0.6317, 0.3369], ["O", 0.9047, 0.9564, 0.879], ["Al", 0.2546, 0.306, 0.5299], ["O", 0.6994, 0.9389, 0.67], ["O", 0.0654, 0.0909, 0.7763], ["O", 0.5022, 0.155, 0.3288], ["Al", 0.7224, 0.6909, 0.5949], ["O", 0.2309, 0.5407, 0.2528], ["O", 0.597, 0.7655, 0.5426], ["Ta", 0.5885, 0.1961, 0.741], ["O", 0.9562, 0.919, 0.1098], ["O", 0.3476, 0.722, 0.3544], ["O", 0.0885, 0.3535, 0.2955], ["O", 0.2724, 0.2245, 0.395], ["O", 0.2883, 0.9997, 0.7694], ["O", 0.4479, 0.8613, 0.7109], ["Ta", 0.2161, 0.1396, 0.7968], ["O", 0.8374, 0.8049, 0.5648], ["O", 0.9507, 0.184, 0.3953], ["O", 0.4791, 0.9059, 0.4408], ["Ta", 0.1229, 0.6455, 0.1616], ["Ta", 0.5538, 0.9311, 0.6025], ["Al", 0.4199, 0.0646, 0.9645], ["O", 0.206, 0.7818, 0.1787], ["O", 0.7732, 0.3027, 0.5329], ["O", 0.6043, 0.3949, 0.4269], ["O", 0.1302, 0.5923, 0.5386], ["O", 0.8984, 0.0834, 0.6104], ["O", 0.7281, 0.1393, 0.7913], ["Ta", 0.8181, 0.9153, 0.2114]]}, "run_times": ["r²SCAN and HSE06 on the channel's crystal in our DFT code (8 atoms): 279 s on 16 vCPUs (AMD EPYC).", "melt, quench and vibrations of the glass with PET-MAD, 6 runs (105 atoms): 1,544 to 1,998 s each on 4 vCPUs (AMD EPYC, Intel Xeon).", "r²SCAN relaxation of the glass in our DFT code, 6 runs (105 atoms): 143 to 488 s each on 16 vCPUs (AMD EPYC).", "levels of the glass in our DFT code, once with HSE06 and twice with dielectric-dependent PBE0, 6 runs (105 atoms): 181 to 343 s each on 16 vCPUs (AMD EPYC).", "melt and quench of the insulator on the channel with PET-MAD, 10 runs (249 atoms): 1,349 to 2,766 s each on 16 vCPUs (AMD EPYC).", "r²SCAN relaxation of the stack in our DFT code, 10 runs (249 atoms): 269 to 1,065 s each on 16 vCPUs (AMD EPYC, Intel Xeon)."]}